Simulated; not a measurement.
{"formula": "Ga2S3", "space_group": "P6_1", "property": "surface energy and band edges", "of": {"face": "(1 0 -1 0)", "termination": "half a plane of Ga4S6, with Ga3S6 at 1.83 Å beneath it as cut"}, "method": {"name": "r²SCAN on a slab", "program": "dft"}, "notes": ["The cut leaves half of one plane on each side, and a face that ends in a whole plane can have very different values.", "The cut breaks 5.1 Ga–S (2.20 to 2.34 Å) bonds per nm², for the two new faces together.", "The slab is bare and stoichiometric. A learned potential (PET-OMat) chose its cut and starting positions, from which r²SCAN relaxed it, with its middle held.", "The remaining notes are on the crystal's structure and ground state.", "The gap in r²SCAN is typically 20 to 30% too narrow, by our tests."], "caution": "Some of these results are doubtful; see the notes after them.", "values": {"surface_energy_J_per_m2": null, "ionisation_energy_eV": null, "electron_affinity_eV": null}, "structure": {"cell": {"a": 6.476, "c": 18.141}, "sites": [["Ga", "6a", 0.0055, 0.3313, 0], ["Ga", "6a", 0.018, 0.3641, 0.6636], ["S", "6a", 0.0012, 0.3455, 0.8721], ["S", "6a", 0.0149, 0.3341, 0.5363], ["S", "6a", 0.0129, 0.6743, 0.7112]], "relaxed_in": "r²SCAN", "starting_structure": "a calculated one from the Materials Cloud three-dimensional crystals database, as copied in the data set Massive Atomic Diversity", "slab": {"atoms": 90, "thickness_A": 16.8, "surface_cell": {"a": 6.48, "b": 18.14, "gamma": 90.0}}}, "ground_state": {"method": "r²SCAN", "program": "dft", "energy_above_hull_meV_per_atom": 0, "magnetic_order": "none"}, "notes_on_the_results": {"notes": ["More than 3.5 Å below the face, neighbouring atoms move 0.5 Å against each other as the slab relaxes, so it may no longer be a piece of this crystal. So its figures are unreliable, and none is given as a value."], "on_the_method": {"known_error": "None applies, since it gives no value."}}, "run_times": {"this_property": ["The learned potential PET-OMat, first guess at the structure, which DFT may not use (30 atoms): 11 s on 4 vCPUs (AMD EPYC).", "The learned potential PET-OMat, screening and relaxations of candidate slabs, 5 runs: from 98 s (at most 128 atoms, 1 face) to 12 min (at most 128 atoms, 10 faces) on 16 vCPUs, summing to 23 min.", "r²SCAN relaxation in a fixed cell, 7 runs (cell with vacuum): from 86 s (60 atoms, 3 k-points, 4 steps) to 36 min (120 atoms, 2 k-points, 16 steps) on 16 vCPUs (AMD EPYC), summing to 94 min.", "r²SCAN relaxation in a fixed cell (180 atoms, 4 k-points, cell with vacuum, 20 steps): 1.9 h on 32 vCPUs (AMD EPYC).", "r²SCAN single point, 18 runs: from 50 s (60 atoms, 20 k-points) to 33 min (60 atoms, 195 k-points) on 16 vCPUs, summing to 2.5 h.", "r²SCAN single point, 5 runs: from 44 s (30 atoms, 24 k-points) to 3.4 min (60 atoms, 2 k-points, cell with vacuum) on 4 vCPUs (AMD EPYC), summing to 7.4 min.", "r²SCAN single point, 5 runs (cell with vacuum): from 7.8 min (180 atoms, 6 k-points) to 47 min (150 atoms, 27 k-points) on 32 vCPUs (AMD EPYC), summing to 2.4 h.", "r²SCAN single point with band energies, 2 runs (90 atoms, 8 k-points, bands at 10 k-points, cell with vacuum): 9.3 to 9.7 min each on 16 vCPUs (AMD EPYC).", "r²SCAN single point with band energies (30 atoms, 32 k-points, bands at 1 k-point): 56 s on 4 vCPUs (Intel Xeon).", "r²SCAN single point with band energies, 2 runs (180 atoms, cell with vacuum): 26 min (4 k-points, bands at 9 k-points) and 32 min (6 k-points, bands at 10 k-points) on 32 vCPUs.", "HSE06 single point with band energies (30 atoms, 32 k-points, bands at 2 k-points): 3.9 min on 32 vCPUs (AMD EPYC).", "HSE06 single point (60 atoms, 2 k-points, cell with vacuum): 8.2 min on 16 vCPUs (AMD EPYC).", "HSE06 single point, 2 runs (120 atoms, 2 k-points, cell with vacuum): 25 to 59 min each on 32 vCPUs.", "Together these used 295 vCPU-hours.", "These runs were for 7 cuts of its faces together."]}}